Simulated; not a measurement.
{"formula": "La2MoO6", "space_group": "I4_1/acd", "property": "relaxed structure and formation energy", "method": {"name": "r²SCAN", "program": "dft", "known_error": "On oxides and halides in our tests, it missed measured formation enthalpies by 0.07 eV per atom and volumes by 1% on average. Its competing phases and elements may have used one too. Put on one zero, their energies agreed within 0.13 meV per atom in nine of ten, but about one magnetic run in fifty ended in another state."}, "notes": ["A learned potential took the relaxation's first steps, and DFT finished it. No distortion of lower symmetry was looked for, except any that an order of spins or orbitals brings, so the crystal may be unstable against one.", "The hull is built from a list of measured and predicted phases of these elements, in the same method. Most of those were relaxed by a learned potential and then loosely by DFT, which in a few left the potential's cell as it was.", "In our tests the cohesive energies of 22 transition metals missed by 0.4 eV per atom on average, and a compound carries its elements' errors in proportion.", "A label such as O1 counts that element's sites, in the structure's order.", "The formation energy is relative to double hcp La, bcc Mo and O₂ molecules.", "In a wide-gap oxide of Ti, V, Nb, Ta, Mo or W, the gap in r²SCAN is typically 0 to 15% below the measured edge of absorption, by our tests."], "structure": {"origin_choice": 2, "cell": {"a": 5.8, "c": 32.116}, "sites": [["La", "16d", 0, 0.25, 0.0385], ["Mo", "8a", 0, 0.25, 0.375], ["O", "16e", 0.2439, 0, 0.25], ["O", "32g", 0.1667, 0.0816, 0.8398]], "relaxed_in": "r²SCAN", "before_relaxation": {"source": "a calculated one from the Materials Project", "space_group": "I4_1/acd", "origin_choice": 2, "cell": {"a": 5.834, "c": 32.393}, "sites": [["La", "16d", 0, 0.25, 0.0381], ["Mo", "8a", 0, 0.25, 0.375], ["O", "16e", 0.2437, 0, 0.25], ["O", "32g", 0.1681, 0.08, 0.8393]]}}, "values": {"formation_energy_eV_per_atom": -3.18, "energy_above_hull_meV_per_atom": 0, "cohesive_energy_eV_per_atom": 6.57, "band_gap_eV": 3.05, "gap_is_direct": false, "least_direct_gap_eV": 3.17, "density_g_per_cm3": 5.78, "volume_Å3_per_atom": 15.01, "magnetic_order": "none", "dimensions_of_bonding": 3, "is_polar": false, "nearest_neighbours_Å": {"Mo–O": 1.78, "La–O": 2.37}, "neighbours": {"La": "8 O (4 at 2.37 to 2.42 and 4 at 2.71 to 2.72 Å)", "Mo": "4 O at 1.78 Å [MoO₄ tetrahedron, angles 101 to 114°]", "O1": "4 La (2 at 2.37 and 2 at 2.42 Å)", "O2": "1 Mo at 1.78 Å and 2 La at 2.71 and 2.72 Å"}, "shortest_distances_of_other_pairs_Å": {"La–La": 3.81}, "lowest_mixture_of_other_formulas": [{"formula": "La2Mo2O9", "space_group": "P-1", "share_of_atoms": 0.578, "formation_energy_eV_per_atom": -2.894, "structure_is_by_analogy": true}, {"formula": "La6MoO12", "space_group": "R-3", "share_of_atoms": 0.422, "formation_energy_eV_per_atom": -3.437, "structure_is_from": "Alexandria"}], "energy_above_that_mixture_meV_per_atom": -56}, "measured": ["The measured optical gap is 3.65 eV, at an unstated temperature, by reflection spectroscopy, on a powder, taken here to be of the form with space group I4_1/acd (Jüstel et al., 2008).", "Measured on La2MoO6 (I-42m): volume 14.85 Å³/atom (diffraction)."], "notes_on_the_results": {"notes": ["Through its 8 O, La shares edges with 8 La, and corners with 4 Mo. Through its 4 O, Mo shares corners with 8 La.", "Another structure of this formula, one built by analogy with a form of Pr₂MoO₆, in space group C2/c, lies 2 meV per atom above the crystal, which counts as a tie, and its volume is about 2% smaller.", "The relaxed crystal is itself among the listed phases, one from the Materials Project, and the Materials Project or the COD lists a sample in its space group.", "No moments survive from a start with parallel spins.", "The band gap is indirect, from a point near k = (0.45, 0, 0.9) to Γ. The least direct gap lies at Γ. Here k is in the reciprocal axes of the conventional cell."]}, "run_times": {"relaxation_and_ground_state": ["The learned potential PET-MAD, first guess at the structure, which DFT may not use (36 atoms): 14 s on 4 vCPUs (Intel Xeon).", "r²SCAN single point (36 atoms, 25 k-points, spin-polarised): 22 s on 4 vCPUs (AMD EPYC).", "r²SCAN single point (36 atoms, 100 k-points): 16 s on 16 vCPUs (AMD EPYC).", "r²SCAN relaxation (36 atoms, 25 k-points, 5 steps): 10 s on 16 vCPUs (AMD EPYC).", "r²SCAN single point with band energies, 3 runs (36 atoms, 25 k-points): from 10 s (bands at 10 k-points) to 14 s (bands at 26 k-points) on 16 vCPUs (AMD EPYC), summing to 37 s.", "Together these used 19 vCPU-minutes."]}}